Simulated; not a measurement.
{"formula": "KNaPtH6", "space_group": "P312", "property": "refractive index and optical absorption", "method": {"name": "r²SCAN by independent particles, moved to HSE06's gap, without excitons, local fields, phonons or spin–orbit coupling", "program": "dft", "known_error": "In our tests on 54 crystals with direct gaps over 1.2 eV, it missed the refractive index measured below the gap by 3% on average, while Abbe numbers were about a quarter too high, and absorption near the edge was often only half the measured."}, "notes": ["If p, d or f levels of Pt form a band edge, spin–orbit coupling mixes them, which can brighten a weak or forbidden transition, though not one that parity forbids, and can shrink the spread between polarisations.", "The onsets share the error of HSE06's gap. In our tests on nine compounds of Pd, Pt or Ir without moments, none an oxide, fluoride or chloride, HSE06 missed the measured gap by 0.3 eV on average, either way.", "The remaining notes are on the crystal's structure and ground state.", "The gap in r²SCAN is typically 20 to 30% too narrow, by our tests.", "With spin–orbit coupling a gap in r²SCAN is usually too narrow, so it needn't be nearer the real one than the gap without."], "values": {"refractive_index_at_long_wavelengths": 1.73, "electronic_permittivity": 2.98, "refractive_index_at_589_nm": 1.77, "refractive_index_at_589_nm_by_polarisation": {"across c": 1.76, "along c": 1.77}, "birefringence_at_long_wavelengths": 0.004, "birefringence_at_589_nm": 0.005, "abbe_number": 26, "onset_of_direct_absorption_at_1_per_μm_eV": 5.45, "onset_above_band_gap_eV": 0.51, "onset_of_direct_absorption_at_10_per_μm_eV": 5.8, "direct_absorption_at_589_nm_per_μm": 0, "efficiency_of_an_ideal_solar_cell_0.5_μm_thick_by_direct_absorption_percent": 0.0}, "structure": {"cell": {"a": 5.329, "c": 5.294}, "sites": [["K", "1a", 0, 0, 0], ["Na", "1d", "1/3", "2/3", 0.5], ["Pt", "1f", "2/3", "1/3", 0.5], ["H", "6l", 0.4212, 0.0889, 0.6852]], "relaxed_in": "r²SCAN", "starting_structure": "a calculated one from the Alexandria database"}, "ground_state": {"method": "r²SCAN", "program": "dft", "energy_above_hull_meV_per_atom": 77, "magnetic_order": "none"}, "notes_on_the_results": {"notes": ["Every transition is moved up by 0.65 eV, which makes the least direct gap 5.32 eV, as in HSE06. The band gap in HSE06 is 4.94 eV, and without phonons nothing is absorbed between the two.", "The transition across r²SCAN's least direct gap, at L, is weak: its Kane energy 2|p|²/m is 0.05 eV, as a mean over polarisations (0.08 across c and 0.00 along c). The first transition at that point whose mean Kane energy is 1 eV or more lies 0.63 eV higher.", "Some polarisation reaches 1 per μm at 5.42 eV, and at 5.55 eV all of them do, a spread of 0.12 eV. By axis, it is first reached at 5.42 eV across c and 5.55 eV along c.", "Up to 12 eV, the mean ε₂, smoothed by 0.1 eV, has peaks of 6.1 at 6.3 eV, 7.4 at 6.9 eV and 3.0 at 8.9 eV.", "Spin–orbit coupling, which is left out, narrows the band gap by 0.20 eV, but hardly changes the least direct one."]}, "run_times": {"this_property": ["HSE06 single point with band energies (9 atoms, 4×4×4 k-mesh, bands at 3 k-points): 7 s on 16 vCPUs (AMD EPYC).", "r²SCAN single point with independent-particle optics (9 atoms, 150 k-points, 55 bands, k·p interpolation between the k-points): 45 s on 4 vCPUs (Intel Xeon).", "r²SCAN single point with independent-particle optics (9 atoms, 150 k-points, 1 k-point for the optics, 23 empty bands): 13 s on 4 vCPUs (Intel Xeon).", "Together these used 5.7 vCPU-minutes."]}}